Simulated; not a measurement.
{"formula": "Ta2Nb5", "space_group": "R-3m", "property": "orbital make-up of the electronic states", "method": {"name": "r²SCAN, with Löwdin's projections of the states", "program": "our DFT code", "known_error": "In our tests on 61 crystals, our DFT code and VASP agreed within 0.05 eV on a centre and 1 point on a share nine times in ten, but another choice of orbitals often changes a share by 10 to 60% of itself, and typically moves a centre by 0.1 eV, or by 0.3 for an early metal's d and 0.7 for a metal's p."}, "notes": ["Our DFT code projects the states on free atoms' orbitals, made orthogonal by Löwdin's method, and our own script averages over energy, so counts and shares are approximate.", "A shell's centre is the mean energy of the middle 80% of its filled states, over all its element's atoms, and its marks are the means around their 10% and 90% points. Its count includes its share of the bonds, so a formally empty shell has one too.", "Energies are from the Fermi level, and states are counted down to −17 eV. A shell may have gaps between its marks, so its centre is a mean and needn't be a level. Weight in a distant band can pull a mark far out, and the centre too.", "Densities of states are of both spins, and are converged to about 5%, except beside narrow peaks and in dips. Those at the Fermi level are averaged over about 0.1 eV, so beside a steep edge they take in its tail.", "The rest of the states lies in shells that aren't named, such as most elements' outer s, or in no orbital, as between the atoms. Most metals' empty p shells aren't projected on, so their neighbours' counts and shares take in part of that weight.", "These states are calculated without spin–orbit coupling, which would split Ta 5d."], "structure": {"cell": {"a": 4.668, "c": 20.055}, "sites": [["Ta", "6c", 0, 0, 0.1426], ["Nb", "3a", 0, 0, 0], ["Nb", "6c", 0, 0, 0.2848], ["Nb", "6c", 0, 0, 0.4292]], "relaxed_in": "r²SCAN", "starting_structure": "a calculated one from the Alexandria database"}, "values": {"filled_shells": {"Ta 5d": {"electrons_per_atom": 3.9, "centre_eV": -1.7, "lower_mark_eV": -3.4, "upper_mark_eV": -0.3}, "Nb 4d": {"electrons_per_atom": 4.3, "centre_eV": -1.65, "lower_mark_eV": -3.4, "upper_mark_eV": -0.3}}, "states_at_the_fermi_level_per_eV_per_atom": 1.35, "mean_states_per_eV_per_atom_in_ranges_from_the_fermi_level": {"−1.5 to 0 eV": 1.53, "−0.3 to 0 eV": 1.62, "0 to 0.3 eV": 1.15, "0 to 1.5 eV": 0.63}, "shares_at_the_fermi_level_percent": {"Nb 4d": 60, "Ta 5d": 26, "the rest": 14}, "states_at_the_fermi_level_per_eV_per_atom_of_its_element": {"Ta 5d": 1.22, "Nb 4d": 1.14}}, "ground_state": {"method": "r²SCAN", "program": "our DFT code", "energy_above_hull_meV_per_atom": 4, "magnetic_order": "none"}, "notes_on_the_results": {"notes": ["Within 1.5 eV of the Fermi level the density of states, per eV and atom and averaged over about 0.1 eV, is highest (2.20) at −1.45 eV. It stays above half of that from −1.73 to +0.18 eV, which reaches beyond those 1.5 eV. Within 1.5 eV of the Fermi level it is lowest (0.39) at +1.05 eV."]}, "run_times": {"this_property": ["Our DFT code, r²SCAN single point with density of states (7 atoms, 9×9×9 k-mesh, 17×17×17 k-mesh for the density of states): 19 s on 16 vCPUs (AMD EPYC)."]}}